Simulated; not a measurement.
{"property": "formation energy and charge levels of a defect in a 2D semiconductor or insulator", "host": "monolayer h-BN (honeycomb)", "formula": "BN", "defect": "an adatom of I", "symbol": "I_ad", "series": ["Adatoms on monolayer h-BN, with what is put in changing", "Monolayers with I as an adatom, with the host changing"], "method": "Plane-wave PAW DFT in our DFT code, on a free-standing monolayer that repeats only in its plane, with no symmetry and no vibrations. r²SCAN+rVV10 made 80 rough relaxations in a cell of 50 sites at one k-point, from different sites, remade bonds, random moves and net spins, and from the lowest neutral shapes among 120 relaxations in the learned potential PET-MAD and in another. r²SCAN+rVV10 relaxed the lowest few at each charge in the main cell of 162 sites at Γ, and HSE06, which has no dispersion here, relaxed the lowest few of those, and each charge's shape at the next. r²SCAN+rVV10 also tried HSE06's lowest. rev-vdW-DF2 relaxed only r²SCAN+rVV10's lowest, or failing that HSE06's. Each of these three functionals has its own lattice, which is held. Forces were brought under 0.025 eV/Å. The charges from −2 to +2 were tried. The screened hybrid is a single point on HSE06's structure. It is r²SCAN with a share of exact exchange that follows the sheet's calculated screening, from 18% at short range to 100% at long range. Spin–orbit coupling is only in the values that name it, which are single points with any moment along the normal. Each listed charge's lowest state in the main cell was tested by our DFT code's search for lower electronic states. A charged cell is corrected to a lone defect by our own form of the dielectric-slab correction (after Komsa and others, Phys. Rev. X 4, 031044), with r²SCAN+rVV10's static polarisabilities and the far atoms' potentials. The large cell has 288 sites.", "lab_check_and_known_error": "This kind missed its lab check for levels, sites and ionisation energies, and passed it for the type of doping. The levels were measured by tunnelling in Mo and W dichalcogenides on substrates, while these sheets are free, and are themselves uncertain by 0.1 to 0.35 eV. With spin–orbit shifts added, HSE06's one-electron levels missed 21 measured depths by 0.30 eV on average (14% of the gap, against a mark of 10%), mostly by being shallower, and ordered 87% of clearly different pairs rightly. Its charge transition levels missed 12 by 0.29 eV (15%), the screened hybrid's by 0.27 (14%), and both ordered only 55% rightly. HSE06 had the measured type of doping in 24 of 26 cases, and the site, shape or spin in 10 of 14, some of them measured on thicker crystals, and two hosts' ionisation energies missed by 3% on average. Before doubtful measurements were set aside those were 25 of 29, 10 of 15 and, for three hosts, 6%. No formation energy was checked against a measurement. In r²SCAN+rVV10, and mostly in Mo and W dichalcogenides, a cell about twice as large moved formation energies and levels by 0.02 eV on average (under 1% of the mean energy or gap), though a shallow carrier's can move by 0.2. In that functional VASP repeated 49 formation energies to 0.02 eV on average (0.7% of their mean size), and 99 levels to under 0.01 eV (0.3% of the gap). In 59 cases from across this kind, a search with three times the starts found an HSE06 state that was over 0.1 eV lower (4% of a typical gap) at 10 of 195 charges, by up to 0.85 eV, though at none in a Mo or W dichalcogenide.", "definitions": "A defect counts as named while its guests stay near their sites and no other atom leaves its own by most of a bond. Other defects of the same atoms, such as swaps, weren't searched in full. Charge transition levels are thermodynamic, between the lowest shapes and spins found at each charge, and include the weakly screened energy of charging a sheet in vacuum. Of the band gaps, only the screened hybrid's and G₀W₀'s have that energy too, so a level just beyond another method's edge (a negative depth) can be inside a free sheet's gap. The screened hybrid's depths can be a few tenths of an eV too large, as its gap is mostly wider than G₀W₀'s and lacks spin–orbit coupling. A substrate or a dielectric would narrow the gap, and make donors and acceptors shallower. A carrier spreads over the cell if its mean weight on the outer half of the atoms is over 60% of that on all. A charge that is only such a carrier isn't counted, and a method that doesn't hold a charge has no value for its levels. A defect that is positive at mid-gap acts as a donor, and one that is negative as an acceptor, while a neutral one may still be a deep trap. There two charges are given where a level lies within 0.1 eV, and a neutral defect's spread carrier counts as given up. The screening length is 2π times the in-plane polarisability. One-electron levels are Kohn–Sham eigenvalues above that method's valence band, aligned by the far atoms with no charge correction. They're among the ten bands on either side of the last filled one, less those that spread over the cell. Without spin or spin–orbit coupling each holds two electrons. HSE06's solid reservoirs have r²SCAN+rVV10's cells, which are scaled to its own minimum unless they hold layers, chains or molecules. In a limit that is rich in one of the host's elements, the monolayer sets the other's, and no further compound is considered. A method in which the monolayer is unstable against its elements has no such limits. Heights count from the bent sheet, and nearest atoms are in Å from the defect's middle, with z along the normal. Moments are Hirshfeld's. A small v is a vacancy.", "notes": ["The bottom of this sheet's conduction band is a weakly bound state near the vacuum level, so depths from it are less sure.", "I_ad(-1) has its shortest bond at 3.34 Å in r²SCAN+rVV10, which has dispersion, against HSE06's 3.50.", "At the charge +2, r²SCAN+rVV10 didn't hold a further hole at the defect.", "At the charge -2, r²SCAN+rVV10 didn't hold a further electron at the defect."], "host_values": {"lattice_constants_Å": {"HSE06": [2.495], "r²SCAN+rVV10": [2.499], "rev-vdW-DF2": [2.509]}, "bonds_in_HSE06_Å": {"B–N": [1.44]}, "band_gap_eV": {"HSE06": 5.67, "screened hybrid": 7.72, "r²SCAN+rVV10": 5.21, "rev-vdW-DF2": 4.36, "r²SCAN+rVV10 with spin–orbit coupling": 5.21, "G₀W₀ from r²SCAN, on HSE06's structure": 7.34}, "valence_band_from_the_vacuum_eV": {"HSE06": -6.57, "screened hybrid": -7.85, "r²SCAN+rVV10": -6.04, "rev-vdW-DF2": -5.97, "r²SCAN+rVV10 with spin–orbit coupling": -6.04}, "static_screening_length_in_r²SCAN+rVV10_Å": 8.6, "formation_energy_eV_per_formula_unit": {"HSE06": -2.67, "r²SCAN+rVV10": -2.69, "rev-vdW-DF2": -2.55}}, "formation_energy_when_neutral_eV": {"from solid I (Cmce)": {"HSE06": 1.04, "r²SCAN+rVV10": 1.06, "rev-vdW-DF2": 1.1, "r²SCAN+rVV10 in the large cell": 1.06}}, "energy_released_as_the_free_neutral_atom_joins_the_sheet_eV": {"HSE06": 0.1, "r²SCAN+rVV10": 0.39, "rev-vdW-DF2": 0.41, "r²SCAN+rVV10 in the large cell": 0.39}, "charge_with_the_Fermi_level_at_mid_gap": {"HSE06": "0 or -1", "screened hybrid": "0", "r²SCAN+rVV10": "-1", "rev-vdW-DF2": "-1"}, "charges_stable_within_the_gap": {"HSE06": [0, -1], "screened hybrid": [1, 0, -1]}, "charge_transition_levels": [{"transition": "(+1/0)", "from_the_vacuum_eV": {"HSE06": -6.92, "screened hybrid": -7.1, "r²SCAN+rVV10": -6.94, "rev-vdW-DF2": -6.86, "r²SCAN+rVV10 with spin–orbit coupling": -6.96, "r²SCAN+rVV10 in the large cell": -6.94}, "above_the_valence_band_eV": {"HSE06": -0.35, "screened hybrid": 0.75, "r²SCAN+rVV10": -0.9, "rev-vdW-DF2": -0.88, "r²SCAN+rVV10 with spin–orbit coupling": -0.92, "r²SCAN+rVV10 in the large cell": -0.89}, "below_the_conduction_band_eV": {"HSE06": 6.02, "screened hybrid": 6.97, "r²SCAN+rVV10": 6.1, "rev-vdW-DF2": 5.25, "r²SCAN+rVV10 with spin–orbit coupling": 6.12, "r²SCAN+rVV10 in the large cell": 6.1}}, {"transition": "(0/-1)", "from_the_vacuum_eV": {"HSE06": -3.79, "screened hybrid": -3.85, "r²SCAN+rVV10": -3.79, "rev-vdW-DF2": -3.9, "r²SCAN+rVV10 with spin–orbit coupling": -3.71, "r²SCAN+rVV10 in the large cell": -3.81}, "above_the_valence_band_eV": {"HSE06": 2.78, "screened hybrid": 4.0, "r²SCAN+rVV10": 2.25, "rev-vdW-DF2": 2.07, "r²SCAN+rVV10 with spin–orbit coupling": 2.33, "r²SCAN+rVV10 in the large cell": 2.23}, "below_the_conduction_band_eV": {"HSE06": 2.89, "screened hybrid": 3.72, "r²SCAN+rVV10": 2.95, "rev-vdW-DF2": 2.29, "r²SCAN+rVV10 with spin–orbit coupling": 2.88, "r²SCAN+rVV10 in the large cell": 2.98}}], "agreement_of_the_methods": "HSE06, r²SCAN+rVV10 and rev-vdW-DF2 agree on the sign of the formation energy from the elements, and span 0.06 eV, or 5% of the largest. HSE06, screened hybrid, r²SCAN+rVV10 and rev-vdW-DF2 disagree on its charge at mid-gap, though a level lies close to there. From the vacuum, the 4 functionals' (+1/0) levels span 0.24 eV, or 4% of HSE06's gap. From the vacuum, the 4 functionals' (0/-1) levels span 0.11 eV, or 2% of HSE06's gap.", "states": [{"charge": 1, "method": "HSE06", "net_spin_μB": 0, "structure": "One I lies 2.45 Å from the sheet's middle plane, in line with a site of N along the normal, with 1 N at 2.14 Å. The sheet bends by 0.4 Å across the cell.", "Bader_charges_e": ["I +0.43"], "one_electron_levels_in_the_gap_eV": {"HSE06": ["1.51: empty, 62% on I, 28% on N, 11% on B", "5.11: empty, 71% on B, 25% on N", "5.28 (×2): empty, 68% on B, 25% on N, 7% on I", "5.53: empty, 43% on B, 42% on N, 16% on I"], "r²SCAN+rVV10 with spin–orbit coupling": ["0.50 (×2): empty", "4.41 (×2): empty", "4.56 (×4): empty", "5.09 (×6): empty", "5.20 (×2): empty"]}, "charge_correction_eV": 0.94, "nearest_atoms": ["I 0.00 0.00 2.80", "N 0.00 0.00 0.66", "B -1.31 0.76 0.35", "B 0.00 -1.51 0.35", "B 1.31 0.76 0.35"]}, {"charge": 0, "method": "HSE06", "net_spin_μB": 1, "structure": "One I lies 3.13 Å from the sheet's middle plane, in line with a site of N along the normal, with 1 N at 3.07 Å and 3 B at 3.44 Å. No covalent bond's length joins the I to the sheet.", "largest_moments_μB": ["I 0.84", "N 0.12"], "Bader_charges_e": ["I -0.08"], "one_electron_levels_in_the_gap_eV": {"HSE06": ["1.50: down, empty, 82% on I, 13% on N, 5% on B"], "r²SCAN+rVV10 with spin–orbit coupling": ["0.87: empty"]}, "nearest_atoms": ["I 0.00 0.00 3.20", "N 0.00 0.00 0.14", "B 0.00 -1.45 0.08", "B 1.25 0.73 0.08", "B -1.26 0.73 0.08"]}, {"charge": -1, "method": "HSE06", "net_spin_μB": 0, "structure": "One I lies 3.52 Å from the sheet's middle plane, in line with a site of B along the normal, with 1 B at 3.50 Å. No covalent bond's length joins the I to the sheet.", "Bader_charges_e": ["I -0.91"], "one_electron_levels_in_the_gap_eV": {"HSE06": ["0.20 (×2): filled, 88% on N, 12% on B", "3.03: filled, 91% on I", "3.07 (×2): filled, 97% on I"], "r²SCAN+rVV10 with spin–orbit coupling": ["0.22 (×4): filled", "2.16 (×2): filled", "3.01 (×4): filled"]}, "charge_correction_eV": 1.14, "nearest_atoms": ["I 0.00 0.00 3.42", "B 0.02 -0.01 -0.08", "N -1.23 -0.73 -0.14", "N 0.02 1.44 -0.14", "N 1.27 -0.73 -0.14"]}], "run_times": ["r²SCAN+rVV10 single point in our DFT code (50 atoms): 9 s on 4 vCPUs (AMD EPYC).", "r²SCAN+rVV10 rough relaxations of the search, up to eight in turn, in our DFT code, 16 runs (51 atoms): 54 to 3,126 s each on 4 vCPUs (AMD EPYC, Intel Xeon).", "relaxations with a learned potential, and not DFT (51 atoms): 8 s on one shared H100.", "relaxations with the learned potential PET-MAD, and not DFT (51 atoms): 154 s on 16 vCPUs (AMD EPYC).", "r²SCAN+rVV10 single point in our DFT code, 5 runs (162 to 163 atoms): 28 to 119 s each on 16 vCPUs (AMD EPYC).", "r²SCAN+rVV10 relaxation in our DFT code, 6 runs (163 atoms): 92 to 2,353 s each on 16 vCPUs (AMD EPYC, Intel Xeon).", "HSE06 single point in our DFT code (162 atoms): 16 s on one H200.", "HSE06 relaxation in our DFT code, 7 runs (163 atoms): 15 to 39 s each on one H100.", "HSE06 search for a lower electronic state in our DFT code, 3 runs (163 atoms): 34 to 45 s each on one H100.", "r²SCAN+rVV10 search for a lower electronic state in our DFT code, 3 runs (163 atoms): 111 to 311 s each on 16 vCPUs (AMD EPYC, Intel Xeon).", "screened hybrid single point in our DFT code (162 atoms): 33 s on one H200.", "screened hybrid single point with a search for a lower electronic state in our DFT code, 3 runs (163 atoms): 40 to 108 s each on one H100.", "rev-vdW-DF2 single point in our DFT code (162 atoms): 27 s on 16 vCPUs (AMD EPYC).", "rev-vdW-DF2 relaxation with a search for a lower electronic state in our DFT code, 3 runs (163 atoms): 271 to 516 s each on 16 vCPUs (Intel Xeon).", "r²SCAN+rVV10 spin–orbit single point in our DFT code (162 atoms): 14 s on one H200.", "r²SCAN+rVV10 spin–orbit single point with a search for a lower electronic state in our DFT code, 3 runs (163 atoms): 13 to 32 s each on one H100.", "r²SCAN+rVV10 single point in our DFT code (288 atoms): 11 s on one H200.", "r²SCAN+rVV10 relaxation in our DFT code, 3 runs (289 atoms): 16 to 23 s each on one H100."]}